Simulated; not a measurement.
{"formula": "KB3H8", "space_group": "P2_1/m", "property": "Seebeck coefficient against doping and temperature", "of": {"carriers": "electrons"}, "method": {"name": "Boltzmann equation at a constant relaxation time, on HSE06's bands with spin–orbit coupling", "program": "The DFT code and BoltzTraP2 26.3.1", "known_error": "In our only tests with gaps over 1 eV in r²SCAN, on three oxides and TiCoSb, whose gaps reach 2.2 eV, it fell short of all 14 measured coefficients, typically by a third. Our tests had bands that were fitted to HSE06's levels at fewer k-points. Our checks add no k-points between the lines that a note describes, so a value can occasionally be off by several times what they show, above all where many bands cross near an edge, as in a supercell."}, "notes": ["Each mass is that of one parabolic band with as many electrons and the same conductivity or Seebeck coefficient.", "The values without an axis are for grains of all orientations side by side. In so low a symmetry the axes are the conductivity's principal ones, which are found anew at each doping and temperature.", "While one sign of carrier conducts, the coefficient depends on how the relaxation time changes with energy, and not on its length. The second set of values has scattering in proportion to the density of states, which in doped crystals missed measurements by more, nearly always falling short, and sometimes had the wrong sign.", "Doping only moves the Fermi level in the static crystal's bands, which is crude at 10²¹ per cm³. Phonon drag and polarons are left out, and whether the crystal can be so doped or so heated isn't calculated.", "The remaining notes are on the crystal's structure and ground state.", "The gap in r²SCAN is typically 20 to 30% too narrow, by our tests."], "caution": "Some of these results are doubtful; see the notes after them.", "values": {"net_doping_per_cm3": [1e+18, 1e+19, 1e+20, 1e+21], "seebeck_coefficient_microvolt_per_K": {"300 K": [-638, -440, -247, -93], "600 K": [-732, -534, -337, -156], "900 K": [-780, -582, -384, -193]}, "seebeck_coefficient_with_scattering_by_density_of_states_microvolt_per_K": {"300 K": [-584, -386, -196, -38], "600 K": [-673, -475, -279, -103], "900 K": [-729, -531, -334, -150]}, "seebeck_coefficient_by_axis_microvolt_per_K": {"best conducting": {"300 K": [-642, -444, -250, -90], "600 K": [-730, -531, -335, -151], "900 K": [-776, -577, -380, -188]}, "second": {"300 K": [-633, -436, -242, -83], "600 K": [-725, -527, -331, -151], "900 K": [-778, -580, -382, -193]}, "third": {"300 K": [null, null, null, -119], "600 K": [null, null, -358, -175], "900 K": [-795, -597, -399, -204]}}, "conductivity_over_relaxation_time_1e18_per_ohm_m_s": {"300 K": [0.024, 0.24, 2.3, 19], "600 K": [0.019, 0.19, 1.9, 17], "900 K": [0.016, 0.16, 1.6, 15]}, "conductivity_over_relaxation_time_by_axis_1e18_per_ohm_m_s": {"best conducting": {"300 K": [0.031, 0.31, 3.0, 26], "600 K": [0.025, 0.25, 2.5, 22], "900 K": [0.021, 0.21, 2.1, 19]}, "second": {"300 K": [0.029, 0.29, 2.8, 22], "600 K": [0.022, 0.22, 2.2, 19], "900 K": [0.018, 0.18, 1.8, 16]}, "third": {"300 K": [null, null, null, 10], "600 K": [null, null, 1.0, 10], "900 K": [0.0096, 0.096, 0.96, 9.2]}}, "fermi_level_above_the_conduction_band_bottom_eV": {"300 K": [-0.13, -0.07, 0.0, 0.1], "600 K": [-0.32, -0.2, -0.08, 0.07], "900 K": [-0.53, -0.35, -0.17, 0.03]}, "conductivity_mass_in_electron_masses": {"300 K": [1.2, 1.2, 1.2, 1.5], "600 K": [1.5, 1.5, 1.5, 1.7], "900 K": [1.7, 1.7, 1.8, 1.9]}, "seebeck_mass_in_electron_masses": {"300 K": [3.1, 3.1, 3.1, 3.3], "600 K": [3.2, 3.2, 3.2, 3.2], "900 K": [3.1, 3.1, 3.1, 3.0]}, "highest_power_factor_over_relaxation_time_1e10_W_per_m_K2_s": {"300 K": 18, "600 K": 41, "900 K": 55}, "doping_at_that_power_factor_per_cm3": {"300 K": 4e+20, "600 K": 1e+21, "900 K": 1e+21}, "seebeck_coefficient_at_that_power_factor_microvolt_per_K": {"300 K": -144, "600 K": -158, "900 K": -193}, "gap_of_these_bands_eV": 7.35}, "structure": {"cell": {"a": 5.204, "b": 8.036, "c": 5.648, "beta": 93.39}, "sites": [["K", "2e", 0.2301, 0.25, 0.3969], ["B", "2e", 0.6265, 0.25, 0.948], ["B", "4f", 0.2097, 0.6383, 0.2683], ["H", "2e", 0.3948, 0.25, 0.9264], ["H", "2e", 0.7154, 0.25, 0.1496], ["H", "4f", -0.0051, 0.5845, 0.2305], ["H", "4f", 0.329, 0.5741, 0.1034], ["H", "4f", 0.3224, 0.5874, 0.4464]], "relaxed_in": "r²SCAN", "starting_structure": "a measured one from the Crystallography Open Database"}, "ground_state": {"method": "r²SCAN", "program": "dft", "energy_above_hull_meV_per_atom": 55, "magnetic_order": "none"}, "notes_on_the_results": {"notes": ["HSE06's levels were calculated at every k-point. A rough fit to them, from r²SCAN's bands, served only to choose the first of those k-points.", "The bands have a gap of 7.35 eV, against a gap of 6.55 eV in r²SCAN with spin–orbit coupling.", "Within 0.3 eV of their bottom, the conduction bands have minima at a point near k = (0.32, 0.42, −0.42) (2 valleys) and at a point near k = (0.5, 0.17, 0) (2 valleys, 0.13 eV higher). Here k is in the reciprocal axes of the conventional cell. Valleys with a barrier of under 15 meV between them count as one. Where two bands cross, the interpolation can make the crossing look like a valley.", "The sums count the calculated bands' states within 1.2 eV of the band edges, with BoltzTraP2's limit on the Fermi function's argument (fd._FD_XMAX) set to 60. For the second set, our script finds the mean squared velocity at each energy in bins of 0.005 meV, on up to eight randomly shifted k-meshes.", "BoltzTraP2 interpolated the bands from 1,026 k-points that symmetry leaves distinct, and misses further points near the edges by about 2 meV. The crystal's lattice planes lie up to 8.0 Å apart, so each k-point near a band edge was put on a line of 12 across the zone, at right angles to those planes. As a check, the sums were repeated with lines of half as many, and with a Fourier series that is smoother from one line to the next, each time with other random shifts. That changes the given tables of Seebeck coefficients and conductivities by 5% or less, with a coefficient's size taken as at least 86 μV/K and at most 500. Any that it changes by over 5%, or doesn't give, is null, as is an axis's coefficient wherever its conductivity is. So is any mass or power factor that rests on one, or itself changes by over 10%, or whose best doping isn't settled.", "The highest power factor is sought among the dopings of 10¹⁷ to 10²¹ per cm³ that give the coefficient the carriers' own sign, and leave the Fermi level within 0.5 eV of the gap. At 900 K it is still rising at one of those limits."]}, "run_times": {"this_property": ["r²SCAN+SOC single point with band energies, 6 runs (24 atoms, 36 k-points): from 4 s (bands at 11 k-points) to 34 s (bands at 138 k-points) on 16 vCPUs, summing to 86 s.", "Gaussian-process model of a hybrid's correction to the bands, 4 runs: 2 to 5 s each on 4 vCPUs (Intel Xeon), summing to 15 s.", "HSE06+SOC single point with band energies, 3 runs (24 atoms, 24 k-points, light settings): from 34 s to 2.5 min (both of those: bands at 20 k-points) on 16 vCPUs, summing to 3.7 min.", "HSE06+SOC single point with band energies, 5 runs (24 atoms, 24 k-points, light settings): from 44 s (bands at 2 k-points) to 58 min (bands at 336 k-points) on 16 vCPUs (Intel Xeon), summing to 2.1 h.", "BoltzTraP2, band interpolation and Boltzmann transport, 3 runs (24 atoms, 12 bands): from 29 s (615 irreducible k-points) to 36 s (1,026 irreducible k-points) on 4 vCPUs (AMD EPYC), summing to 96 s.", "BoltzTraP2, band interpolation and search for valleys (24 atoms, 12 bands, 347 irreducible k-points): 4 s on 4 vCPUs (AMD EPYC).", "Together these used 35 vCPU-hours."]}}